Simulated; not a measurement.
{"formula": "HfPt4Al3", "space_group": "R-3m", "property": "relaxed structure and formation energy", "method": {"name": "r²SCAN", "program": "our DFT code", "known_error": "On alloys and other crystals with few anions or none in our tests, it missed measured formation enthalpies by 0.05 eV per atom and volumes by 1.5% on average. Its competing phases and elements may have used any of our builds. Put on one zero, their energies agreed within 0.13 meV per atom in nine of ten, but about one magnetic run in fifty ended in another state."}, "notes": ["A learned potential took the relaxation's first steps, and DFT finished it. No distortion of lower symmetry was looked for, except any that an order of spins or orbitals brings, so the crystal may be unstable against one.", "The values with spin–orbit coupling rest on a further run, with no atom moved. All the others leave it out. In our tests on six compounds, our DFT code and VASP differed by 0.01 eV per atom on average in the coupling's effect on the formation energy.", "The hull is built from a list of measured and predicted phases of these elements, in the same method. Most of those were relaxed by a learned potential and then loosely by DFT, which in a few left the potential's cell as it was.", "In our tests the cohesive energies of 22 transition metals missed by 0.4 eV per atom on average, and a compound carries its elements' errors in proportion.", "The states at the Fermi level are averaged over about 0.1 eV.", "A label such as Pt1 counts that element's sites, in the structure's order.", "The formation energy is relative to hcp Hf, fcc Pt and fcc Al.", "Our list of phases has no other structure of this formula, so none was compared."], "values": {"formation_energy_eV_per_atom": -1.065, "energy_above_hull_meV_per_atom": 107, "cohesive_energy_eV_per_atom": 6.05, "band_gap_eV": 0.0, "states_at_fermi_level_per_eV_per_atom": 0.31, "unenhanced_sommerfeld_coefficient_mJ_per_K2_per_mol_of_atoms": 0.73, "density_g_per_cm3": 13.82, "volume_Å3_per_atom": 15.62, "magnetic_order": "none", "formation_energy_with_spin_orbit_eV_per_atom": -1.042, "band_gap_with_spin_orbit_eV": 0.0, "states_at_fermi_level_with_spin_orbit_per_eV_per_atom": 0.29, "dimensions_of_bonding": 3, "is_polar": false, "nearest_neighbours_Å": {"Pt–Al": 2.49, "Hf–Pt": 2.87}, "neighbours": {"Hf": "8 Pt (6 at 2.87 and 2 at 3.14 Å) and 6 Al at 3.19 Å", "Pt1": "7 Al (3 at 2.60, 3 at 2.69 and 1 at 2.78 Å), 6 Pt (3 at 2.96 and 3 at 2.98 Å) and 1 Hf at 3.14 Å", "Pt2": "4 Al (1 at 2.49 and 3 at 2.52 Å), 3 Hf at 2.87 Å and 3 Pt at 2.96 Å", "Al1": "8 Pt (2 at 2.49 and 6 at 2.60 Å) [cube]", "Al2": "7 Pt (3 at 2.52, 3 at 2.69 and 1 at 2.78 Å), 3 Al at 3.13 Å and 3 Hf at 3.19 Å"}, "lowest_mixture_of_other_formulas": [{"formula": "PtAl", "space_group": "P2_13", "share_of_atoms": 0.5, "formation_energy_eV_per_atom": -1.11, "structure_is_from": "the Materials Project"}, {"formula": "Pt2HfAl", "space_group": "P6_3/mmc", "share_of_atoms": 0.5, "formation_energy_eV_per_atom": -1.233, "structure_is_from": "our own calculations"}], "energy_above_that_mixture_meV_per_atom": 107}, "structure": {"cell": {"a": 4.259, "c": 23.865}, "sites": [["Hf", "3a", 0, 0, 0], ["Pt", "6c", 0, 0, 0.1315], ["Pt", "6c", 0, 0, 0.3955], ["Al", "3b", 0, 0, 0.5], ["Al", "6c", 0, 0, 0.2479]], "relaxed_in": "r²SCAN", "before_relaxation": {"source": "a calculated one from the Alexandria database", "space_group": "R-3m", "cell": {"a": 4.301, "c": 23.805}, "sites": [["Hf", "3a", 0, 0, 0], ["Pt", "6c", 0, 0, 0.1309], ["Pt", "6c", 0, 0, 0.3943], ["Al", "3b", 0, 0, 0.5], ["Al", "6c", 0, 0, 0.2494]]}}, "notes_on_the_results": {"notes": ["No lower state came from starting with parallel or opposed spins."]}, "run_times": {"relaxation_and_ground_state": ["The learned potential PET-MAD, first guess at the structure, which DFT may not use (8 atoms): 16 s on 4 vCPUs (AMD EPYC).", "Our DFT code, r²SCAN single point, 7 runs: from 6 s (8 atoms, 256 k-points, light settings) to 35 s (16 atoms, 128 k-points, spin-polarised, light settings) on 4 vCPUs, summing to 1.8 min.", "Our DFT code, r²SCAN single point, 2 runs (16 atoms, 128 k-points, spin-polarised, light settings): 10 to 14 s each on 16 vCPUs (AMD EPYC).", "Our DFT code, r²SCAN relaxation, 2 runs (8 atoms): 10 s (392 k-points, 7 steps) and 13 s (864 k-points, 5 steps) on 16 vCPUs (AMD EPYC).", "Our DFT code, r²SCAN single point with band energies (8 atoms, 400 k-points, bands at 213 k-points): 7 s on 16 vCPUs (AMD EPYC).", "Our DFT code, r²SCAN single point with density of states (8 atoms, 196 k-points, 1,568-point k-mesh for the density of states): 12 s on 4 vCPUs (Intel Xeon).", "Our DFT code, r²SCAN+SOC single point with density of states (8 atoms, 196 k-points, 1,568-point k-mesh for the density of states): 16 s on 16 vCPUs (AMD EPYC).", "Together these used 28 vCPU-minutes."]}}